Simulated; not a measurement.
{"formula": "Rh2Si", "space_group": "Pnma", "property": "optical response and colour of a metal", "method": {"name": "r²SCAN", "program": "dft", "known_error": "In our tests on 21 metals, its reflectance near 633 nm missed the measured one by 4 percentage points in the median, but by 19 to 28 in copper, TiN and AuAl₂, and in an earlier test by 38 in VN."}, "notes": ["The spectrum is that of independent particles, without local fields or spin–orbit coupling. The free electrons' damping isn't calculated, but taken as 0.1 eV. The transitions between bands are smeared by 0.1 eV, and their lifetimes, which would smooth peaks and dips, are left out.", "A reflectance is a flat surface's at normal incidence, and the colour is that of its mirror reflection in daylight. They and ε are means over polarisations. The film is free-standing and has that mean ε, and the sunlight is AM1.5G. The sphere is far smaller than the wavelength, and a value for a range is a mean over photon energy.", "The lowest plasmon is taken as the first energy at which ε₁ rises through zero with an ε₂ under 2, or under 5 if that zero is sharp. The strongest peak of energy loss can lie far higher. Over 8 eV ε₁ often grazes zero, so the plasmon can be many eV wide, and another zero could have counted. Its energy hasn't been tested against measurement."], "values": {"unscreened_plasma_energy_of_free_electrons_eV": 3.17, "least_unscreened_plasma_energy_over_polarisations_eV": 2.89, "polarisation_of_plasmon_and_onset": "along c", "lowest_plasmon_eV": 23.13, "interband_onset_eV": null, "reflectance_percent": {"450 nm": 50, "550 nm": 56, "633 nm": 58, "650 nm": 59}, "permittivity_at_633_nm": {"ε1": -3.2, "ε2": 22}, "interband_ε2": {"0.5 eV": 78, "0.75 eV": 44, "1 eV": 41, "1.25 eV": 43, "1.5 eV": 33, "2 eV": 21, "3 eV": 14, "5 eV": 8.0}, "plasmonic_quality_−ε1/ε2_at_633_nm": 0.15, "colour_CIELAB": {"L*": 80, "a*": 0, "b*": 5, "C*": 5}, "sunlight_absorbed_by_an_opaque_piece_percent": 39, "daylight_through_a_10_nm_film_percent": 23, "width_of_hyperbolic_range_eV": 0.0, "absorption_of_a_small_sphere_in_water_um2_per_um3": {"400 to 700 nm": 15, "700 to 1350 nm": 4.1}, "mean_interband_ε2_from_800_to_2500_nm": 44}, "structure": {"cell": {"a": 5.455, "b": 3.922, "c": 7.364}, "sites": [["Rh", "4c", 0.0269, 0.25, 0.1962], ["Rh", "4c", 0.1588, 0.25, 0.5697], ["Si", "4c", 0.2233, 0.25, 0.8935]], "relaxed_in": "r²SCAN", "starting_structure": "a calculated one from the Materials Project"}, "ground_state": {"method": "r²SCAN", "program": "dft", "energy_above_hull_meV_per_atom": 0, "magnetic_order": "none"}, "notes_on_the_results": {"notes": ["The DFT code found the electrons' ground state again for the spectrum, with its own PAW datasets, at the structure that an earlier build had relaxed. The spectrum's ε₁ includes, at each photon energy, the part from the empty bands above those that are summed, and from the atoms' cores where their datasets allow that.", "The free electrons' plasma energy is 3.17 eV (3.0 along a, 2.9 along b and 3.6 along c). The plasmon is given for light polarised along c, where the crystal conducts best. That polarisation's ε₁ first rises through zero at 1.07 eV, but with an ε₂ of 38 that is too damped to count as a plasmon. The lowest zero that is sharp, or has little loss, is the plasmon at 23.13 eV.", "For light polarised along c, the ε₂ of the transitions between bands is already over 1 at 0.3 eV, the lowest energy that is looked at, so no onset is given. A clear window, in which it stays under 1 just above the plasmon, is looked for only where the plasmon lies under 5 eV.", "At 633 nm, by axis, ε is −6.1 + 25i along a, 0.66 + 21i along b and −4.1 + 20i along c. Depending on the polarisation, it reflects 62% along a, 54% along b and 58% along c, a contrast of 8 points.", "The absorption of a small sphere of it in water has no strong, clear peak between 0.5 and 5 eV, but rises to 54 μm² per μm³ by 5 eV. The sphere's plasmon needs ε₁ near −3.5 and a small ε₂.", "From 0.64 eV to 1.39 eV, ε₁ is negative for one polarisation and positive for another, and that is the widest of several such stretches. But to count as hyperbolic it has to be larger in size than ε₂ in both, and no such range is 0.05 eV wide. Within that stretch it comes nearest at 0.79 eV, where ε is −10 + 57i along a, 14 + 33i along b and −17 + 45i along c."]}, "run_times": {"this_property": ["r²SCAN single point with independent-particle optics (12 atoms, 360 k-points, 92 empty bands, k·p interpolation between 90 of the k-points): 22 s on 16 vCPUs (Intel Xeon)."]}}